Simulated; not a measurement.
{"material": "Zn₀.₉₃₇₅Cd₀.₀₆₂₅S₀.₃₇₅Te₀.₆₂₅/AlAs₀.₆₈₇₅Sb₀.₃₁₂₅ on InP(110)", "family": "junctions between semiconductors of different families", "design": {"substrate": "InP", "face": "110", "first": "Zn0.9375Cd0.0625S0.375Te0.625", "second": "AlAs0.6875Sb0.3125"}, "junction": "Zn₀.₉₃₇₅Cd₀.₀₆₂₅S₀.₃₇₅Te₀.₆₂₅/AlAs₀.₆₈₇₅Sb₀.₃₁₂₅ on InP(110)", "substrate": "InP", "face": "110", "method": "VASP. Each layer is strained to the substrate's lattice and relaxed in r²SCAN+rVV10. Its band edges are HSE06's, plus the shift that spin–orbit coupling gives the valence edge in r²SCAN. A superlattice of the two, relaxed in r²SCAN, lines them up. An alloy's conduction edge is the centre of its lowest unfolded valley. Its valence edge comes from the centre of its cell's three top levels, split again by the standard three-band formula, with its parents' calculated splitting under this strain and the cell's own strength of spin–orbit coupling.", "check_against_measurements": {"summary": "Against 14 measured junctions between families, the barrier for holes missed by 0.38 eV on average and by up to 0.75. Ten have germanium or its tin alloy as one side, six of them from one laboratory, and all ten steps came out too large in size. Only two join a III–V to a II–VI, and both came out about 0.2 eV too small. The other two, with silicon and copper chloride, came out 0.6 eV too small, and silicon-rich layers were left out of these rules after that was seen. Ten were measured on (001), where the offset depends on the interface's make-up, and all were calculated on (110). Barriers for electrons missed by 0.34 on average, their changes were no better than predicting none, and the gaps weren't scored.", "properties": {"barrier for holes": {"bar": "missed, with values 0.38 eV off on average against a bar of 0.34, though its error in a change is 0.17 where predicting no change has 0.49", "least_change_taken_as_resolved": "0.65 eV"}}, "failed": {"barrier for electrons": "an error in a change of 0.34 eV, against a bar of 0.17 and 0.33 for predicting no change"}}, "limits": "The atoms are at rest and the interfaces abrupt. Each layer is taken as coherent and uniform, whether or not it could be grown so. This method's gaps are mostly too small, by up to about 0.3 eV in cubic III–V compounds, 0.5 in cubic II–VI ones and 0.9 in ZnO, so it can close a narrow gap that is really open. Real interfaces between families mix and dope each other, which is left out. Against the centre of the top levels in cells of 256 atoms, in r²SCAN without spin–orbit coupling, an alloy's valence edge was mostly within 0.04 eV, but up to 0.12 too low in alloys of very unlike anions, whose highest, partly localised level lay up to 0.18 above it. The small cell also mixes the valleys, so the conduction edge can lie 0.3 eV above the cell's lowest level, and is then uncertain by about 0.1.", "definition": "A barrier is the step in energy that a carrier meets in passing from the first layer into the second, as the mean of the superlattice's two interfaces. For electrons it is the second layer's conduction edge less the first's, and for holes the first layer's valence edge less the second's.", "barriers_eV": {"HSE06": {"electrons": 0.194, "holes": -0.455}, "HSE06 with spin–orbit coupling": {"electrons": 0.194, "holes": -0.367}}, "alignment_as_calculated": "of type II, with electrons in the first layer and holes in the second, whose edges lie 1.39 eV apart, though its smaller barrier is near enough to zero for the method's error to change the type", "first_layer": {"material": "Zn0.9375Cd0.0625S0.375Te0.625", "cell": "one special quasirandom structure of 32 atoms", "unstrained_a_by_Vegards_law_A": 5.847, "mean_strain_in_plane_percent": 0.65, "strain_along_growth_axis_percent": -0.27, "mean_tensile_stress_in_plane_GPa": 0.9, "mean_bond_lengths_A": {"Cd–S": 2.527, "Cd–Te": 2.763, "Zn–S": 2.396, "Zn–Te": 2.625}, "band_gap_eV": {"HSE06": 1.954, "HSE06 with spin–orbit coupling": 1.76}, "HSE06_valleys_above_conduction_edge_eV": {"Γ": [0.0], "L": [0.93, 0.92, 0.96, 0.96], "X": [1.22, 1.22, 1.15], "Δ": [1.27, 1.27, 1.19]}, "splitting_of_top_two_valence_bands_from_its_parents_under_this_strain_eV": 0.046, "small_cells_own_highest_level_above_the_valence_edge_eV": 0.093, "structure_before_relaxing": {"cell_A": [[8.323, 0.0, 0.0], [0.0, 11.77, 0.0], [0.0, 0.0, 8.237]], "symbols": ["Zn", "S", "Zn", "Te", "Zn", "S", "Zn", "Te", "Zn", "S", "Zn", "S", "Zn", "Te", "Cd", "Te", "Zn", "S", "Zn", "Te", "Zn", "Te", "Zn", "Te", "Zn", "Te", "Zn", "S", "Zn", "Te", "Zn", "Te"], "positions_A": [[0.0, 0.0, 1.03], [0.0, 1.471, 3.089], [2.081, 2.942, 3.089], [2.081, 4.414, 1.03], [0.0, 0.0, 5.148], [0.0, 1.471, 7.207], [2.081, 2.942, 7.207], [2.081, 4.414, 5.148], [0.0, 5.885, 1.03], [0.0, 7.356, 3.089], [2.081, 8.828, 3.089], [2.081, 10.299, 1.03], [0.0, 5.885, 5.148], [0.0, 7.356, 7.207], [2.081, 8.828, 7.207], [2.081, 10.299, 5.148], [4.161, 0.0, 1.03], [4.161, 1.471, 3.089], [6.242, 2.942, 3.089], [6.242, 4.414, 1.03], [4.161, 0.0, 5.148], [4.161, 1.471, 7.207], [6.242, 2.942, 7.207], [6.242, 4.414, 5.148], [4.161, 5.885, 1.03], [4.161, 7.356, 3.089], [6.242, 8.828, 3.089], [6.242, 10.299, 1.03], [4.161, 5.885, 5.148], [4.161, 7.356, 7.207], [6.242, 8.828, 7.207], [6.242, 10.299, 5.148]]}, "structure_after_relaxing": {"cell_A": [[8.323, 0.0, 0.0], [0.0, 11.77, 0.0], [0.0, 0.0, 8.247]], "symbols": ["Zn", "S", "Zn", "Te", "Zn", "S", "Zn", "Te", "Zn", "S", "Zn", "S", "Zn", "Te", "Cd", "Te", "Zn", "S", "Zn", "Te", "Zn", "Te", "Zn", "Te", "Zn", "Te", "Zn", "S", "Zn", "Te", "Zn", "Te"], "positions_A": [[-0.019, 0.011, 1.077], [-0.018, 1.407, 3.038], [2.067, 2.635, 3.064], [2.022, 4.324, 1.076], [-0.027, 0.27, 5.131], [-0.004, 1.361, 7.273], [1.884, 2.779, 7.237], [2.025, 4.319, 5.104], [-0.014, 5.967, 1.219], [-0.01, 7.46, 3.032], [1.895, 8.888, 2.939], [2.03, 10.511, 1.217], [-0.017, 6.012, 4.937], [-0.073, 7.356, 7.24], [2.096, 9.065, 7.393], [2.031, 10.469, 5.017], [4.179, -0.109, 1.206], [4.177, 1.414, 3.022], [6.25, 2.631, 3.064], [6.303, 4.305, 1.085], [4.191, 0.117, 4.956], [4.163, 1.395, 7.258], [6.436, 2.778, 7.239], [6.3, 4.296, 5.095], [4.174, 5.775, 1.047], [4.143, 7.446, 3.042], [6.391, 8.875, 2.941], [6.291, 10.401, 1.105], [4.178, 5.831, 5.121], [4.267, 7.362, 7.246], [6.27, 9.055, 7.412], [6.292, 10.373, 5.119]]}}, "second_layer": {"material": "AlAs0.6875Sb0.3125", "cell": "one special quasirandom structure of 32 atoms", "unstrained_a_by_Vegards_law_A": 5.821, "mean_strain_in_plane_percent": 1.1, "strain_along_growth_axis_percent": -0.59, "mean_tensile_stress_in_plane_GPa": 1.6, "mean_bond_lengths_A": {"Al–As": 2.491, "Al–Sb": 2.636}, "band_gap_eV": {"HSE06": 1.693, "HSE06 with spin–orbit coupling": 1.586}, "HSE06_valleys_above_conduction_edge_eV": {"X": [0.0, 0.0, 0.0], "Δ": [0.1, 0.1, 0.1], "Γ": [0.37], "L": [0.39, 0.39, 0.51, 0.54]}, "splitting_of_top_two_valence_bands_from_its_parents_under_this_strain_eV": 0.093, "small_cells_own_highest_level_above_the_valence_edge_eV": 0.05, "structure_before_relaxing": {"cell_A": [[8.323, 0.0, 0.0], [0.0, 11.77, 0.0], [0.0, 0.0, 8.178]], "symbols": ["Al", "As", "Al", "As", "Al", "Sb", "Al", "As", "Al", "As", "Al", "As", "Al", "As", "Al", "Sb", "Al", "As", "Al", "As", "Al", "As", "Al", "As", "Al", "As", "Al", "Sb", "Al", "Sb", "Al", "Sb"], "positions_A": [[0.0, 0.0, 1.022], [0.0, 1.471, 3.067], [2.081, 2.942, 3.067], [2.081, 4.414, 1.022], [0.0, 0.0, 5.111], [0.0, 1.471, 7.156], [2.081, 2.942, 7.156], [2.081, 4.414, 5.111], [0.0, 5.885, 1.022], [0.0, 7.356, 3.067], [2.081, 8.828, 3.067], [2.081, 10.299, 1.022], [0.0, 5.885, 5.111], [0.0, 7.356, 7.156], [2.081, 8.828, 7.156], [2.081, 10.299, 5.111], [4.161, 0.0, 1.022], [4.161, 1.471, 3.067], [6.242, 2.942, 3.067], [6.242, 4.414, 1.022], [4.161, 0.0, 5.111], [4.161, 1.471, 7.156], [6.242, 2.942, 7.156], [6.242, 4.414, 5.111], [4.161, 5.885, 1.022], [4.161, 7.356, 3.067], [6.242, 8.828, 3.067], [6.242, 10.299, 1.022], [4.161, 5.885, 5.111], [4.161, 7.356, 7.156], [6.242, 8.828, 7.156], [6.242, 10.299, 5.111]]}, "structure_after_relaxing": {"cell_A": [[8.323, 0.0, 0.0], [0.0, 11.77, 0.0], [0.0, 0.0, 8.184]], "symbols": ["Al", "As", "Al", "As", "Al", "Sb", "Al", "As", "Al", "As", "Al", "As", "Al", "As", "Al", "Sb", "Al", "As", "Al", "As", "Al", "As", "Al", "As", "Al", "As", "Al", "Sb", "Al", "Sb", "Al", "Sb"], "positions_A": [[0.1, 0.012, 1.142], [0.016, 1.582, 3.035], [2.074, 2.97, 3.065], [2.079, 4.42, 1.054], [-0.001, 0.112, 4.982], [0.01, 1.552, 7.179], [2.168, 3.067, 7.161], [2.08, 4.417, 5.08], [0.003, 5.825, 1.033], [0.019, 7.273, 3.055], [2.092, 8.711, 2.985], [2.087, 10.303, 1.071], [0.019, 5.843, 5.106], [0.032, 7.263, 7.178], [1.979, 8.822, 7.267], [2.084, 10.306, 5.089], [4.067, 0.083, 1.03], [4.145, 1.565, 3.05], [6.248, 2.953, 3.05], [6.242, 4.423, 1.055], [4.154, 0.178, 5.117], [4.141, 1.569, 7.186], [6.146, 3.047, 7.177], [6.242, 4.418, 5.082], [4.159, 5.767, 1.125], [4.137, 7.273, 3.051], [6.227, 8.613, 3.062], [6.239, 10.306, 1.059], [4.146, 5.787, 5.005], [4.145, 7.292, 7.171], [6.362, 8.724, 7.162], [6.232, 10.305, 5.075]]}}, "superlattice_before_relaxing": {"cell_A": [[8.323, 0.0, 0.0], [0.0, 11.77, 0.0], [0.0, 0.0, 32.861]], "symbols": ["Zn", "S", "Zn", "Te", "Zn", "S", "Zn", "Te", "Zn", "S", "Zn", "S", "Zn", "Te", "Cd", "Te", "Zn", "S", "Zn", "Te", "Zn", "Te", "Zn", "Te", "Zn", "Te", "Zn", "S", "Zn", "Te", "Zn", "Te", "Zn", "S", "Zn", "Te", "Zn", "S", "Zn", "Te", "Zn", "S", "Zn", "S", "Zn", "Te", "Cd", "Te", "Zn", "S", "Zn", "Te", "Zn", "Te", "Zn", "Te", "Zn", "Te", "Zn", "S", "Zn", "Te", "Zn", "Te", "Al", "As", "Al", "As", "Al", "Sb", "Al", "As", "Al", "As", "Al", "As", "Al", "As", "Al", "Sb", "Al", "As", "Al", "As", "Al", "As", "Al", "As", "Al", "As", "Al", "Sb", "Al", "Sb", "Al", "Sb", "Al", "As", "Al", "As", "Al", "Sb", "Al", "As", "Al", "As", "Al", "As", "Al", "As", "Al", "Sb", "Al", "As", "Al", "As", "Al", "As", "Al", "As", "Al", "As", "Al", "Sb", "Al", "Sb", "Al", "Sb"], "positions_A": [[8.303, 0.011, 1.077], [8.305, 1.407, 3.038], [2.067, 2.635, 3.064], [2.022, 4.324, 1.076], [8.295, 0.27, 5.131], [8.319, 1.361, 7.273], [1.884, 2.779, 7.237], [2.025, 4.319, 5.104], [8.309, 5.967, 1.219], [8.312, 7.46, 3.032], [1.895, 8.888, 2.939], [2.03, 10.511, 1.217], [8.306, 6.012, 4.937], [8.25, 7.356, 7.24], [2.096, 9.065, 7.393], [2.031, 10.469, 5.017], [4.179, 11.661, 1.206], [4.177, 1.414, 3.022], [6.25, 2.631, 3.064], [6.303, 4.305, 1.085], [4.191, 0.117, 4.956], [4.163, 1.395, 7.258], [6.436, 2.778, 7.239], [6.3, 4.296, 5.095], [4.174, 5.775, 1.047], [4.143, 7.446, 3.042], [6.391, 8.875, 2.941], [6.291, 10.401, 1.105], [4.178, 5.831, 5.121], [4.267, 7.362, 7.246], [6.27, 9.055, 7.412], [6.292, 10.373, 5.119], [8.303, 0.011, 9.324], [8.305, 1.407, 11.285], [2.067, 2.635, 11.311], [2.022, 4.324, 9.323], [8.295, 0.27, 13.378], [8.319, 1.361, 15.52], [1.884, 2.779, 15.484], [2.025, 4.319, 13.35], [8.309, 5.967, 9.466], [8.312, 7.46, 11.279], [1.895, 8.888, 11.186], [2.03, 10.511, 9.464], [8.306, 6.012, 13.184], [8.25, 7.356, 15.487], [2.096, 9.065, 15.64], [2.031, 10.469, 13.264], [4.179, 11.661, 9.453], [4.177, 1.414, 11.269], [6.25, 2.631, 11.311], [6.303, 4.305, 9.332], [4.191, 0.117, 13.202], [4.163, 1.395, 15.505], [6.436, 2.778, 15.486], [6.3, 4.296, 13.342], [4.174, 5.775, 9.293], [4.143, 7.446, 11.289], [6.391, 8.875, 11.188], [6.291, 10.401, 9.352], [4.178, 5.831, 13.368], [4.267, 7.362, 15.493], [6.27, 9.055, 15.659], [6.292, 10.373, 13.365], [0.1, 0.012, 17.636], [0.016, 1.582, 19.529], [2.074, 2.97, 19.559], [2.079, 4.42, 17.548], [8.321, 0.112, 21.476], [0.01, 1.552, 23.673], [2.168, 3.067, 23.655], [2.08, 4.417, 21.574], [0.003, 5.825, 17.527], [0.019, 7.273, 19.548], [2.092, 8.711, 19.479], [2.087, 10.303, 17.565], [0.019, 5.843, 21.6], [0.032, 7.263, 23.672], [1.979, 8.822, 23.761], [2.084, 10.306, 21.583], [4.067, 0.083, 17.524], [4.145, 1.565, 19.544], [6.248, 2.953, 19.544], [6.242, 4.423, 17.549], [4.154, 0.178, 21.61], [4.141, 1.569, 23.679], [6.146, 3.047, 23.671], [6.242, 4.418, 21.576], [4.159, 5.767, 17.619], [4.137, 7.273, 19.544], [6.227, 8.613, 19.556], [6.239, 10.306, 17.553], [4.146, 5.787, 21.499], [4.145, 7.292, 23.665], [6.362, 8.724, 23.656], [6.232, 10.305, 21.569], [0.1, 0.012, 25.819], [0.016, 1.582, 27.713], [2.074, 2.97, 27.742], [2.079, 4.42, 25.732], [8.321, 0.112, 29.66], [0.01, 1.552, 31.856], [2.168, 3.067, 31.838], [2.08, 4.417, 29.757], [0.003, 5.825, 25.71], [0.019, 7.273, 27.732], [2.092, 8.711, 27.662], [2.087, 10.303, 25.748], [0.019, 5.843, 29.784], [0.032, 7.263, 31.855], [1.979, 8.822, 31.945], [2.084, 10.306, 29.766], [4.067, 0.083, 25.708], [4.145, 1.565, 27.727], [6.248, 2.953, 27.728], [6.242, 4.423, 25.733], [4.154, 0.178, 29.794], [4.141, 1.569, 31.863], [6.146, 3.047, 31.854], [6.242, 4.418, 29.759], [4.159, 5.767, 25.803], [4.137, 7.273, 27.728], [6.227, 8.613, 27.74], [6.239, 10.306, 25.736], [4.146, 5.787, 29.682], [4.145, 7.292, 31.848], [6.362, 8.724, 31.84], [6.232, 10.305, 29.753]]}, "superlattice_after_relaxing": {"cell_A": [[8.323, 0.0, 0.0], [0.0, 11.77, 0.0], [0.0, 0.0, 32.861]], "symbols": ["Zn", "S", "Zn", "Te", "Zn", "S", "Zn", "Te", "Zn", "S", "Zn", "S", "Zn", "Te", "Cd", "Te", "Zn", "S", "Zn", "Te", "Zn", "Te", "Zn", "Te", "Zn", "Te", "Zn", "S", "Zn", "Te", "Zn", "Te", "Zn", "S", "Zn", "Te", "Zn", "S", "Zn", "Te", "Zn", "S", "Zn", "S", "Zn", "Te", "Cd", "Te", "Zn", "S", "Zn", "Te", "Zn", "Te", "Zn", "Te", "Zn", "Te", "Zn", "S", "Zn", "Te", "Zn", "Te", "Al", "As", "Al", "As", "Al", "Sb", "Al", "As", "Al", "As", "Al", "As", "Al", "As", "Al", "Sb", "Al", "As", "Al", "As", "Al", "As", "Al", "As", "Al", "As", "Al", "Sb", "Al", "Sb", "Al", "Sb", "Al", "As", "Al", "As", "Al", "Sb", "Al", "As", "Al", "As", "Al", "As", "Al", "As", "Al", "Sb", "Al", "As", "Al", "As", "Al", "As", "Al", "As", "Al", "As", "Al", "Sb", "Al", "Sb", "Al", "Sb"], "positions_A": [[8.306, -0.107, 1.108], [8.306, 1.302, 3.06], [2.057, 2.541, 3.006], [2.033, 4.33, 1.075], [8.295, 0.213, 5.166], [8.318, 1.304, 7.283], [1.887, 2.716, 7.214], [2.02, 4.226, 5.06], [8.316, 6.051, 1.007], [8.32, 7.381, 2.98], [1.922, 8.787, 2.89], [2.043, 10.279, 1.023], [8.306, 5.931, 4.875], [8.249, 7.27, 7.187], [2.093, 8.991, 7.322], [2.026, 10.41, 4.943], [4.165, 11.726, 0.938], [4.169, 1.319, 2.91], [6.256, 2.545, 2.974], [6.271, 4.344, 1.057], [4.19, 0.054, 4.877], [4.158, 1.325, 7.202], [6.429, 2.716, 7.216], [6.305, 4.197, 5.04], [4.146, 5.836, 1.043], [4.154, 7.379, 3.119], [6.393, 8.786, 2.952], [6.271, 10.272, 1.078], [4.179, 5.721, 5.145], [4.26, 7.274, 7.254], [6.266, 8.965, 7.358], [6.294, 10.318, 5.092], [8.302, -0.059, 9.323], [8.301, 1.32, 11.29], [2.065, 2.533, 11.303], [2.022, 4.244, 9.319], [8.304, 0.225, 13.422], [8.351, 1.471, 15.541], [1.926, 2.97, 15.664], [2.005, 4.22, 13.327], [8.308, 5.892, 9.426], [8.311, 7.404, 11.231], [1.897, 8.843, 11.154], [2.028, 10.435, 9.409], [8.306, 5.904, 13.091], [8.289, 7.197, 15.42], [2.098, 9.003, 15.651], [2.028, 10.405, 13.262], [4.174, 11.598, 9.4], [4.176, 1.324, 11.25], [6.247, 2.55, 11.319], [6.294, 4.23, 9.331], [4.185, 0.064, 13.223], [4.154, 1.493, 15.486], [6.418, 2.933, 15.706], [6.304, 4.204, 13.36], [4.166, 5.711, 9.316], [4.145, 7.394, 11.301], [6.391, 8.83, 11.105], [6.287, 10.336, 9.278], [4.157, 5.69, 13.312], [4.221, 7.197, 15.447], [6.258, 8.85, 15.442], [6.299, 10.321, 13.276], [0.066, 0.181, 17.523], [0.009, 1.664, 19.497], [2.078, 3.039, 19.628], [2.067, 4.426, 17.604], [8.328, 0.157, 21.435], [0.01, 1.603, 23.647], [2.168, 3.126, 23.682], [2.086, 4.501, 21.623], [-0.0, 5.777, 17.689], [0.024, 7.346, 19.599], [2.078, 8.795, 19.52], [2.05, 10.505, 17.73], [0.024, 5.925, 21.657], [0.034, 7.345, 23.722], [1.979, 8.898, 23.822], [2.092, 10.361, 21.642], [4.095, 0.068, 17.742], [4.163, 1.656, 19.648], [6.257, 3.032, 19.646], [6.269, 4.411, 17.63], [4.161, 0.235, 21.673], [4.146, 1.634, 23.723], [6.152, 3.111, 23.699], [6.243, 4.516, 21.64], [4.175, 5.737, 17.635], [4.141, 7.343, 19.495], [6.245, 8.694, 19.535], [6.269, 10.367, 17.503], [4.147, 5.885, 21.5], [4.148, 7.375, 23.679], [6.366, 8.806, 23.701], [6.235, 10.356, 21.583], [0.101, 0.088, 25.827], [0.018, 1.661, 27.723], [2.073, 3.061, 27.758], [2.077, 4.49, 25.745], [8.319, 0.142, 29.637], [-0.008, 1.463, 31.889], [2.159, 2.942, 31.705], [2.076, 4.5, 29.788], [0.003, 5.893, 25.742], [0.021, 7.327, 27.767], [2.094, 8.761, 27.702], [2.087, 10.376, 25.803], [0.007, 5.952, 29.85], [-0.004, 7.445, 31.89], [1.981, 8.911, 31.992], [2.089, 10.363, 29.79], [4.069, 0.152, 25.744], [4.145, 1.653, 27.737], [6.251, 3.034, 27.729], [6.248, 4.493, 25.743], [4.16, 0.216, 29.754], [4.163, 1.507, 31.844], [6.157, 2.957, 31.686], [6.243, 4.503, 29.753], [4.162, 5.83, 25.805], [4.136, 7.32, 27.741], [6.226, 8.657, 27.812], [6.241, 10.371, 25.807], [4.151, 5.891, 29.738], [4.161, 7.42, 31.902], [6.337, 8.916, 32.035], [6.23, 10.354, 29.832]]}, "run_times": ["r²SCAN+rVV10 relaxation of a strained layer in VASP, 2 runs (32 atoms): 1,669 to 3,497 s each on 16 vCPUs (AMD EPYC).", "r²SCAN and HSE06 levels of a strained layer in VASP, 2 runs (32 atoms): 722 to 2,410 s each on 16 vCPUs (AMD EPYC).", "r²SCAN levels of a strained layer, without and with spin–orbit coupling, in VASP, 2 runs (32 atoms): 308 to 809 s each on 16 vCPUs (AMD EPYC).", "r²SCAN relaxation of the superlattice in VASP (128 atoms): 4,083 s on 60 vCPUs (AMD EPYC)."]}